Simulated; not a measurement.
{"formula": "BaFe2AmO5", "space_group": "P4/mmm", "property": "Bader charges", "method": {"name": "r²SCAN+U (U = 2.5 eV on Fe), with Bader's analysis of the density", "program": "our DFT code", "known_error": "In our tests on over 100 crystals, our DFT code's and VASP's mean charges of an element differed by 0.01 e in the median, and by about 0.3 e at most, in perchlorates, where our DFT code's match a calculation with all the electrons."}, "notes": ["A Bader charge is not an oxidation state: in a salt it's usually smaller, and in an alloy it also counts how the atoms share the space.", "Our own script averages the atoms' charges, and gives any maximum of the density on a bond between two like atoms of a non-metal or metalloid to those atoms.", "Electrons between the atoms, as in an electride, count as an atom's unless the density has a maximum there.", "The values leave out spin–orbit coupling.", "The remaining notes are on the crystal's structure and ground state.", "Nearly all the compounds of Am from which the hull is built are copies of like elements' compounds, so a missing competing phase is likelier than usual.", "A partly filled 5f shell has several states in r²SCAN, and a calculation can end in one that is up to 0.1 eV per atom above the lowest, with another gap and another ranking of the magnetic orders. In our tests against measurement, r²SCAN bound trivalent americium too weakly, by about 0.8 eV for each Am atom, and tetravalent by 0.4. So it can make americium divalent where it really isn't.", "The ground state's moments on americium are the spins alone, without the orbital moments that spin–orbit coupling brings. In trivalent americium, the usual kind, the orbital moment cancels the spin, so americium may really have no moment.", "r²SCAN puts the filled 5f levels of americium too high and the empty ones too low, which can close a gap.", "r²SCAN+U can choose the wrong magnetic order, or give one to a crystal that really has none."], "caution": "The crystal's structure or ground state is in some doubt; see the notes after the results.", "structure": {"cell": {"a": 3.965, "c": 7.608}, "sites": [["Ba", "1a", 0, 0, 0], ["Fe", "2h", 0.5, 0.5, 0.2657], ["Am", "1b", 0, 0, 0.5], ["O", "1c", 0.5, 0.5, 0], ["O", "4i", 0, 0.5, 0.3057]], "relaxed_in": "r²SCAN+U (U = 2.5 eV on Fe)", "starting_structure": "a calculated one, made by putting other elements into a structure from the Materials Project or the Crystallography Open Database, with its cell estimated from like compounds, by learned potentials and a fit to DFT's volumes"}, "values": {"mean_charges_e": {"Ba": 1.57, "Fe": 1.58, "Am": 2.06, "O": -1.36}, "mean_basin_volumes_Å3": {"Ba": 22.0, "Fe": 9.4, "Am": 16.4, "O": 12.5}}, "ground_state": {"method": "r²SCAN+U", "program": "our DFT code", "energy_above_hull_meV_per_atom": 18, "magnetic_order": "antiferromagnetic"}, "notes_on_the_results": {"notes": ["The remaining notes are on the crystal's structure and ground state.", "The crystal lies 18 meV per atom above another structure of this formula, one built by analogy with a form of BaNdFe₂O₅, in space group Pmma.", "The lowest calculated mixture of competing phases rests on the fitted energy of Fe, with which that metal's compounds are usually off by 0.1 eV for each of its atoms, and seldom by over 0.3. Alloys and other metal-rich compounds of Fe are left out in r²SCAN+U, and one of them might lower the mixture.", "In its magnetic order, a distortion strains the crystal by up to 0.2%, which is averaged out in the structure that is given.", "The crystal comes out as a metal with its U, which suits insulators: a U favours moments, and an order of charges or orbitals that would open a gap can be missed.", "Spin–orbit coupling takes the ground state's density of states at the Fermi level from 0.06 to 0.10 per eV per atom."]}, "run_times": {"this_property": ["Our DFT code, r²SCAN+U single point with Bader charges (18 atoms, 400 k-points, spin-polarised): 2.0 min on 16 vCPUs (Intel Xeon)."]}}